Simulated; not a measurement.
{"formula": "Co2GaGe2", "space_group": "P-3m1", "property": "orbital make-up of the electronic states", "method": {"name": "r²SCAN, with Löwdin's projections of the states", "program": "our DFT code", "known_error": "In our tests on 61 crystals, our DFT code and VASP agreed within 0.05 eV on a centre and 1 point on a share nine times in ten, but another choice of orbitals often changes a share by 10 to 60% of itself, and typically moves a centre by 0.1 eV, or by 0.3 for an early metal's d and 0.7 for a metal's p."}, "notes": ["Our DFT code projects the states on free atoms' orbitals, made orthogonal by Löwdin's method, and our own script averages over energy, so counts and shares are approximate.", "A shell's centre is the mean energy of the middle 80% of its filled states, over all its element's atoms, and its marks are the means around their 10% and 90% points. Its count includes its share of the bonds, so a formally empty shell has one too.", "Energies are from the Fermi level, and states are counted down to −12 eV, or −17 for Ga 4s, Ga 4p, Ge 4s and Ge 4p. A shell may have gaps between its marks, so its centre is a mean and needn't be a level. Weight in a distant band can pull a mark far out, and the centre too.", "Densities of states are of both spins, and are converged to about 5%, except beside narrow peaks and in dips. Those at the Fermi level are averaged over about 0.1 eV, so beside a steep edge they take in its tail.", "The rest of the states lies in shells that aren't named, such as most elements' outer s, or in no orbital, as between the atoms. Most metals' empty p shells aren't projected on, so their neighbours' counts and shares take in part of that weight.", "The remaining notes are on the crystal's structure and ground state.", "r²SCAN puts the magnetic metals Cr, Fe and Co too low in energy beside many of their compounds, so one that has been made can seem unstable, most of all where that element is among its competing phases."], "values": {"filled_shells": {"Co 3d": {"electrons_per_atom": 8.1, "centre_eV": -1.76, "lower_mark_eV": -4.0, "upper_mark_eV": -0.6}, "Ga 4s": {"electrons_per_atom": 1.1, "centre_eV": -7.37, "lower_mark_eV": -10.9, "upper_mark_eV": -3.5}, "Ga 4p": {"electrons_per_atom": 2.2, "centre_eV": -4.69, "lower_mark_eV": -10.8, "upper_mark_eV": -1.1}, "Ge 4s": {"electrons_per_atom": 1.3, "centre_eV": -9.35, "lower_mark_eV": -12.2, "upper_mark_eV": -4.0}, "Ge 4p": {"electrons_per_atom": 2.7, "centre_eV": -4.58, "lower_mark_eV": -9.1, "upper_mark_eV": -1.6}}, "states_at_the_fermi_level_per_eV_per_atom": 0.3, "mean_states_per_eV_per_atom_in_ranges_from_the_fermi_level": {"−1.5 to 0 eV": 1.23, "−0.3 to 0 eV": 0.4, "0 to 0.3 eV": 0.25, "0 to 1.5 eV": 0.37}, "shares_at_the_fermi_level_percent": {"Co 3d": 69, "Ge 4p": 14, "Ga 4p": 7, "Ge 4s": 3, "Ga 4s": 1, "the rest": 5}, "states_at_the_fermi_level_per_eV_per_atom_of_its_element": {"Co 3d": 0.51, "Ga 4s": 0.02, "Ga 4p": 0.11, "Ge 4s": 0.024, "Ge 4p": 0.1}}, "structure": {"cell": {"a": 4.053, "c": 4.718}, "sites": [["Co", "2d", "1/3", "2/3", 0.1523], ["Ga", "1a", 0, 0, 0], ["Ge", "2d", "1/3", "2/3", 0.6518]], "relaxed_in": "r²SCAN", "starting_structure": "a calculated one from the Alexandria database"}, "ground_state": {"method": "r²SCAN", "program": "our DFT code", "energy_above_hull_meV_per_atom": 50, "magnetic_order": "none"}, "notes_on_the_results": {"notes": ["Within 1.5 eV of the Fermi level the density of states, per eV and atom and averaged over about 0.1 eV, is highest (2.72) at −1.20 eV. It stays above half of that from −1.38 to −0.98 eV. Within 1.5 eV of the Fermi level it is lowest (0.19) at +0.40 eV."]}, "run_times": {"this_property": ["Our DFT code, r²SCAN single point with density of states (5 atoms, 800 k-points, 5,054-point k-mesh for the density of states): 26 s on 4 vCPUs (AMD EPYC)."]}}